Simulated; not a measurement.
{"formula": "Ti3InBi5", "space_group": "P6/mmm", "property": "band gap", "method": {"name": "HSE06, without phonons or spin–orbit coupling", "program": "dft", "known_error": "In our tests HSE06 closed several narrow gaps, of up to 0.3 eV, and an optical one of 0.75 eV. A zero can also be false where the real crystal has a lower symmetry."}, "values": {"band_gap_eV": 0.0, "band_gap_with_spin_orbit_eV": null}, "structure": {"cell": {"a": 5.722, "c": 8.889}, "sites": [["Ti", "3f", 0.5, 0, 0], ["In", "1b", 0, 0, 0.5], ["Bi", "1a", 0, 0, 0], ["Bi", "4h", "1/3", "2/3", 0.2782]], "relaxed_in": "r²SCAN+rVV10", "starting_structure": "a calculated one from the Open Quantum Materials Database"}, "ground_state": {"method": "r²SCAN+rVV10", "program": "dft", "energy_above_hull_meV_per_atom": 91, "band_gap_eV": 0.0, "band_gap_with_spin_orbit_eV": 0.0, "magnetic_order": "none"}, "notes_on_the_results": {"notes": ["HSE06 with spin–orbit coupling wasn't run, since so plain a metal would have no gap with it either."]}, "run_times": {"this_property": ["HSE06 single point with band energies (9 atoms, 75 k-points, bands at 5 k-points): 29 s on 16 vCPUs (AMD EPYC)."]}}